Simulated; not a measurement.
{"formula": "PdPtAuB", "space_group": "R3m", "property": "electric field gradients and quadrupole couplings", "method": {"name": "r²SCAN", "program": "our DFT code", "known_error": "These runs use's own PAW data, which differ from the ground state's."}, "notes": ["The gradients are for atoms at rest. Vzz is the tensor's principal value of largest size. A coupling is the size of eQVzz/h, for the isotope's tabulated quadrupole moment Q (Stone, IAEA, INDC(NDS)-0833, 2021).", "Spin–orbit coupling is left out, which can move the gradients at and beside Pt and Au. In our tests it moved some heavy elements' by next to nothing, and Bi's in Bi₂Se₃ by over half.", "We haven't compared a gradient at Pt with measurement, so the known error doesn't cover it."], "caution": "Some of these results are doubtful; see the notes after them.", "values": {"sites": {"Pd": {"Vzz_1e21_V_per_m2": -5.44, "asymmetry": 0.0, "isotope": "105Pd", "quadrupole_coupling_size_MHz": 86.8, "highest_NQR_line_MHz": 26.0}, "Pt": {"Vzz_1e21_V_per_m2": -9.7, "asymmetry": 0.0}, "Au": {"Vzz_1e21_V_per_m2": -14.4, "asymmetry": 0.0, "Vzz_axis": "along c", "isotope": "197Au", "quadrupole_coupling_size_MHz": 190, "highest_NQR_line_MHz": 95.0}, "B": {"Vzz_1e21_V_per_m2": 0.74, "asymmetry": 0.0, "isotope": "11B", "quadrupole_coupling_size_MHz": 0.729, "highest_NQR_line_MHz": 0.364}}}, "structure": {"cell": {"a": 3.222, "c": 19.247}, "sites": [["Pd", "3a", 0, 0, 0], ["Pt", "3a", 0, 0, 0.2212], ["Au", "3a", 0, 0, 0.7765], ["B", "3a", 0, 0, 0.6042]], "relaxed_in": "r²SCAN", "starting_structure": "a calculated one from the Alexandria database"}, "ground_state": {"method": "r²SCAN", "program": "our DFT code", "energy_above_hull_meV_per_atom": 71, "magnetic_order": "none"}, "notes_on_the_results": {"notes": ["By Löwdin's projections in our DFT code, Au's d orbitals hold 9.76 electrons, and dxy + dx²−y² − (dxz + dyz)/2 − dz² is +0.03, with z along the axis of Vzz. These counts move charge from anions to cations, so they compare only between sites with like neighbours, and to about 0.03 electron. A positive imbalance makes Vzz more positive, but uneven p orbitals, which aren't counted, often outweigh it.", "The gradient at Pd and Pt is what is left of large parts that cancel. In our repeats of gradients over 0.3 × 10²¹ V/m² that passed our other checks, our DFT code's and VASP's sizes differed by over a quarter at 3 of 36 sites of Pd.", "The gradient at Au is less sure than the known error says. Those of linear gold(I) were 11 to 38% too small, and those of square-planar gold(III) up to 1.9 mm/s off, most of all where the measured one is near zero.", "At Pd, Pt and B, a coarser mesh of k-points may change the gradient by up to a quarter, or by 0.04 × 10²¹ V/m² where it is small."]}, "run_times": {"this_property": ["Our DFT code, r²SCAN single point with electric field gradients (4 atoms, 17,150 k-points): 3.2 min on 4 vCPUs (Intel Xeon).", "Our DFT code, r²SCAN single point with electric field gradients on a coarser k-mesh as a check (4 atoms, 8,000 k-points): 73 s on 4 vCPUs (Intel Xeon).", "Our DFT code, r²SCAN single point (4 atoms, 4,096 k-points): 42 s on 4 vCPUs (AMD EPYC).", "Together these used 20 vCPU-minutes."]}}